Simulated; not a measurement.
{"series": "Ions by the loss of F from SnF2Clₙ, in the gas", "what_changes": "the number of Cl ligands, n", "about": "These values are gathered from the members' own records, and the series may have further members that aren't given here. A pair of members is compared in the methods that have both. The methods disagree on it if two put it in opposite orders, each by more than any stated margin, and it's otherwise too close to tell if one is within that margin. Signs are counted likewise. A percentage is null where the mean size is within the margin. Agreement between methods doesn't show that they're right.", "quantities": [{"quantity": "the threshold at 0 K of dissociative attachment, with the electron on what is lost, in eV", "methods_and_checks": ["A threshold is the least energy that an electron has to bring for the parts at rest, with no barrier or resonance calculated, and a negative one means that the step gives out energy. Single points in PySCF, in a triple-zeta basis with diffuse functions (quadruple zeta for CCSD(T)), on ωB97X-D3(BJ) structures, with a shared spin–orbit shift and, unless the value is vertical, zero-point energy. A member may never have been made. Each ion has the lowest form that any start reached. Other isomers weren't searched for, and may lie lower. Thresholds of attachment aren't checked against measurements."], "members": [{"member": "e⁻ + SnF2 → SnF + F⁻", "ωB97M-V": 1.88, "PBE0-D3(BJ)": 1.88, "r²SCAN-D4": 1.97, "B2GP-PLYP-D3(BJ)": 1.85, "CCSD(T)": 1.92}, {"member": "e⁻ + SnF2Cl → SnFCl + F⁻", "ωB97M-V": -0.59, "PBE0-D3(BJ)": -0.5, "r²SCAN-D4": -0.35, "B2GP-PLYP-D3(BJ)": -0.71, "CCSD(T)": -0.61}, {"member": "e⁻ + SnF2Cl2 → SnFCl2 + F⁻", "ωB97M-V": 1.25, "PBE0-D3(BJ)": 1.2, "r²SCAN-D4": 1.23, "B2GP-PLYP-D3(BJ)": 1.19, "CCSD(T)": 1.37}], "agreement": {"margin": 0.05, "all methods": {"on_each_member's_sign": {"agree": 3, "disagree": 0}, "on_each_pair's_order": {"agree": 3, "disagree": 0}}, "PBE0-D3(BJ) against ωB97M-V": {"on_each_member's_sign": {"agree": 3, "disagree": 0}, "on_each_pair's_order": {"agree": 3, "disagree": 0}, "mean_difference": 0.0133, "mean_absolute_difference_as_percent_of_the_mean_size": 3.8, "mean_absolute_difference_in_changes_between_members_as_percent_of_their_mean_size": 5.7}, "r²SCAN-D4 against ωB97M-V": {"on_each_member's_sign": {"agree": 3, "disagree": 0}, "on_each_pair's_order": {"agree": 3, "disagree": 0}, "mean_difference": 0.103, "mean_absolute_difference_as_percent_of_the_mean_size": 9.4, "mean_absolute_difference_in_changes_between_members_as_percent_of_their_mean_size": 10.5}, "B2GP-PLYP-D3(BJ) against ωB97M-V": {"on_each_member's_sign": {"agree": 3, "disagree": 0}, "on_each_pair's_order": {"agree": 3, "disagree": 0}, "mean_difference": -0.07, "mean_absolute_difference_as_percent_of_the_mean_size": 5.6, "mean_absolute_difference_in_changes_between_members_as_percent_of_their_mean_size": 3.6}, "CCSD(T) against ωB97M-V": {"on_each_member's_sign": {"agree": 3, "disagree": 0}, "on_each_pair's_order": {"agree": 3, "disagree": 0}, "mean_difference": 0.0467, "mean_absolute_difference_as_percent_of_the_mean_size": 4.8, "mean_absolute_difference_in_changes_between_members_as_percent_of_their_mean_size": 5.7}}}, {"quantity": "the threshold at 0 K of dissociative ionisation, in eV", "methods_and_checks": ["A threshold is the least energy that an electron has to bring for the parts at rest, with no barrier or resonance calculated, and a negative one means that the step gives out energy. Single points in PySCF, in a triple-zeta basis with diffuse functions (quadruple zeta for CCSD(T)), on ωB97X-D3(BJ) structures, with a shared spin–orbit shift and, unless the value is vertical, zero-point energy. A member may never have been made. Each ion has the lowest form that any start reached. Other isomers weren't searched for, and may lie lower. The check that follows covers only the members that are marked as within it. On 16 measured thresholds of dissociative ionisation (of halomethanes, three hydrides and three carbonyls), ωB97M-V is off by a mean of 0.25 eV (2.1%), which passes the limit of 3% that was set beforehand, as do its trends."], "members": [{"member": "e⁻ + SnF2 → SnF⁺ + F + 2 e⁻", "ωB97M-V": 12.44, "PBE0-D3(BJ)": 12.38, "r²SCAN-D4": 12.6, "B2GP-PLYP-D3(BJ)": 12.42, "CCSD(T)": 12.5}, {"member": "e⁻ + SnF2Cl → SnFCl⁺ + F + 2 e⁻", "ωB97M-V": 13.16, "PBE0-D3(BJ)": 13.04, "r²SCAN-D4": 13.23, "B2GP-PLYP-D3(BJ)": 13.11, "CCSD(T)": 13.23}, {"member": "e⁻ + SnF2Cl2 → SnFCl2⁺ + F + 2 e⁻", "ωB97M-V": 13.63, "PBE0-D3(BJ)": 13.49, "r²SCAN-D4": 13.67, "B2GP-PLYP-D3(BJ)": 13.6, "CCSD(T)": 13.73}], "agreement": {"margin": 0.05, "all methods": {"on_each_member's_sign": {"agree": 3, "disagree": 0}, "on_each_pair's_order": {"agree": 3, "disagree": 0}}, "PBE0-D3(BJ) against ωB97M-V": {"on_each_member's_sign": {"agree": 3, "disagree": 0}, "on_each_pair's_order": {"agree": 3, "disagree": 0}, "mean_difference": -0.107, "mean_absolute_difference_as_percent_of_the_mean_size": 0.8, "mean_absolute_difference_in_changes_between_members_as_percent_of_their_mean_size": 6.7}, "r²SCAN-D4 against ωB97M-V": {"on_each_member's_sign": {"agree": 3, "disagree": 0}, "on_each_pair's_order": {"agree": 3, "disagree": 0}, "mean_difference": 0.09, "mean_absolute_difference_as_percent_of_the_mean_size": 0.7, "mean_absolute_difference_in_changes_between_members_as_percent_of_their_mean_size": 10.1}, "B2GP-PLYP-D3(BJ) against ωB97M-V": {"on_each_member's_sign": {"agree": 3, "disagree": 0}, "on_each_pair's_order": {"agree": 3, "disagree": 0}, "mean_difference": -0.0333, "mean_absolute_difference_as_percent_of_the_mean_size": 0.3, "mean_absolute_difference_in_changes_between_members_as_percent_of_their_mean_size": 2.5}, "CCSD(T) against ωB97M-V": {"on_each_member's_sign": {"agree": 3, "disagree": 0}, "on_each_pair's_order": {"agree": 3, "disagree": 0}, "mean_difference": 0.0767, "mean_absolute_difference_as_percent_of_the_mean_size": 0.6, "mean_absolute_difference_in_changes_between_members_as_percent_of_their_mean_size": 3.4}}}, {"quantity": "the threshold at 0 K of dissociative attachment, with the electron on what remains, in eV", "methods_and_checks": ["A threshold is the least energy that an electron has to bring for the parts at rest, with no barrier or resonance calculated, and a negative one means that the step gives out energy. Single points in PySCF, in a triple-zeta basis with diffuse functions (quadruple zeta for CCSD(T)), on ωB97X-D3(BJ) structures, with a shared spin–orbit shift and, unless the value is vertical, zero-point energy. A member may never have been made. Each ion has the lowest form that any start reached. Other isomers weren't searched for, and may lie lower. Thresholds of attachment aren't checked against measurements."], "members": [{"member": "e⁻ + SnF2 → SnF⁻ + F", "ωB97M-V": 4.16, "PBE0-D3(BJ)": 3.94, "r²SCAN-D4": 4.03, "B2GP-PLYP-D3(BJ)": 4.16, "CCSD(T)": 4.15}, {"member": "e⁻ + SnF2Cl → SnFCl⁻ + F", "ωB97M-V": 1.4, "PBE0-D3(BJ)": 1.34, "r²SCAN-D4": 1.52, "B2GP-PLYP-D3(BJ)": 1.33, "CCSD(T)": 1.4}, {"member": "e⁻ + SnF2Cl2 → SnFCl2⁻ + F", "ωB97M-V": 0.48, "PBE0-D3(BJ)": 0.42, "r²SCAN-D4": 0.55, "B2GP-PLYP-D3(BJ)": 0.4, "CCSD(T)": 0.57}], "agreement": {"margin": 0.05, "all methods": {"on_each_member's_sign": {"agree": 3, "disagree": 0}, "on_each_pair's_order": {"agree": 3, "disagree": 0}}, "PBE0-D3(BJ) against ωB97M-V": {"on_each_member's_sign": {"agree": 3, "disagree": 0}, "on_each_pair's_order": {"agree": 3, "disagree": 0}, "mean_difference": -0.113, "mean_absolute_difference_as_percent_of_the_mean_size": 5.6, "mean_absolute_difference_in_changes_between_members_as_percent_of_their_mean_size": 4.3}, "r²SCAN-D4 against ωB97M-V": {"on_each_member's_sign": {"agree": 3, "disagree": 0}, "on_each_pair's_order": {"agree": 3, "disagree": 0}, "mean_difference": 0.02, "mean_absolute_difference_as_percent_of_the_mean_size": 5.3, "mean_absolute_difference_in_changes_between_members_as_percent_of_their_mean_size": 6.8}, "B2GP-PLYP-D3(BJ) against ωB97M-V": {"on_each_member's_sign": {"agree": 3, "disagree": 0}, "on_each_pair's_order": {"agree": 3, "disagree": 0}, "mean_difference": -0.05, "mean_absolute_difference_as_percent_of_the_mean_size": 2.5, "mean_absolute_difference_in_changes_between_members_as_percent_of_their_mean_size": 2.2}, "CCSD(T) against ωB97M-V": {"on_each_member's_sign": {"agree": 3, "disagree": 0}, "on_each_pair's_order": {"agree": 3, "disagree": 0}, "mean_difference": 0.0267, "mean_absolute_difference_as_percent_of_the_mean_size": 1.7, "mean_absolute_difference_in_changes_between_members_as_percent_of_their_mean_size": 2.7}}}]}